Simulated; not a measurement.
{"series": "Guests in hexagonal MoC, on the Mo site", "what_changes": "the guest", "about": "These values are gathered from the members' own records, and the series may have further members that aren't given here. A pair of members is compared in the methods that have both. The methods disagree on it if two put it in opposite orders, each by more than any stated margin, and it's otherwise too close to tell if one is within that margin. Signs are counted likewise. A percentage is null where the mean size is within the margin. Agreement between methods doesn't show that they're right.", "quantities": [{"quantity": "the solution energy from the guest's element, with the replaced atom going to its own pure element, in eV", "methods_and_checks": ["Calculated in the DFT code at 0 K, at r²SCAN's structures, which began from a learned potential's search. The other methods are single points. These solution energies haven't been checked against measurements."], "members": [{"member": "Li", "r²SCAN": 3.76, "PBEsol": 3.95, "RPBE": 3.56, "optB86b-vdW": 3.78}, {"member": "Be", "r²SCAN": 4.21, "PBEsol": 4.2, "RPBE": 3.9, "optB86b-vdW": 4.1}, {"member": "Na", "r²SCAN": 5.75, "PBEsol": 6.11, "RPBE": 5.78, "optB86b-vdW": 5.81}, {"member": "Mg", "r²SCAN": 3.52, "PBEsol": 3.72, "RPBE": 3.44, "optB86b-vdW": 3.51}, {"member": "Al", "r²SCAN": 2.87, "PBEsol": 2.9, "RPBE": 2.73, "optB86b-vdW": 2.81}, {"member": "Si", "r²SCAN": 4.13, "PBEsol": 3.85, "RPBE": 3.87, "optB86b-vdW": 4.01}, {"member": "K", "r²SCAN": 10.08, "PBEsol": 10.18, "RPBE": 10.1, "optB86b-vdW": 9.79}, {"member": "Ca", "r²SCAN": 5.17, "PBEsol": 5.29, "RPBE": 5.2, "optB86b-vdW": 4.94}, {"member": "Ti", "r²SCAN": -0.03, "PBEsol": 0.1, "RPBE": 0.07, "optB86b-vdW": 0.01}, {"member": "V", "r²SCAN": 0.04, "PBEsol": 0.12, "RPBE": 0.07, "optB86b-vdW": 0.08}, {"member": "Cr", "r²SCAN": 1.0, "PBEsol": 0.67, "RPBE": 0.66, "optB86b-vdW": 0.66}, {"member": "Mn", "r²SCAN": 1.49, "PBEsol": 0.93, "RPBE": 0.98, "optB86b-vdW": 0.94}, {"member": "Fe", "r²SCAN": 2.34, "PBEsol": 1.62, "RPBE": 1.7, "optB86b-vdW": 1.66}, {"member": "Co", "r²SCAN": 2.75, "PBEsol": 2.36, "RPBE": 2.32, "optB86b-vdW": 2.37}, {"member": "Ni", "r²SCAN": 3.18, "PBEsol": 3.05, "RPBE": 2.9, "optB86b-vdW": 3.02}, {"member": "Cu", "r²SCAN": 4.16, "PBEsol": 4.16, "RPBE": 3.94, "optB86b-vdW": 4.1}, {"member": "Zn", "r²SCAN": 4.22, "PBEsol": 4.28, "RPBE": 4.1, "optB86b-vdW": 4.21}, {"member": "Ga", "r²SCAN": 4.26, "PBEsol": 4.21, "RPBE": 4.11, "optB86b-vdW": 4.22}, {"member": "Ge", "r²SCAN": 5.27, "PBEsol": 4.95, "RPBE": 4.95, "optB86b-vdW": 5.03}, {"member": "Y", "r²SCAN": 3.4, "PBEsol": 3.52, "RPBE": 3.38, "optB86b-vdW": 3.25}, {"member": "Zr", "r²SCAN": 0.76, "PBEsol": 0.9, "RPBE": 0.8, "optB86b-vdW": 0.75}, {"member": "Nb", "r²SCAN": -0.1, "PBEsol": 0.03, "RPBE": -0.04, "optB86b-vdW": -0.03}, {"member": "Ru", "r²SCAN": 0.97, "PBEsol": 0.93, "RPBE": 0.94, "optB86b-vdW": 0.98}, {"member": "Rh", "r²SCAN": 1.81, "PBEsol": 1.73, "RPBE": 1.74, "optB86b-vdW": 1.78}, {"member": "Pd", "r²SCAN": 3.3, "PBEsol": 3.13, "RPBE": 3.13, "optB86b-vdW": 3.17}, {"member": "Ag", "r²SCAN": 5.25, "PBEsol": 5.08, "RPBE": 5.07, "optB86b-vdW": 5.08}, {"member": "Cd", "r²SCAN": 5.4, "PBEsol": 5.39, "RPBE": 5.37, "optB86b-vdW": 5.34}, {"member": "In", "r²SCAN": 5.16, "PBEsol": 5.23, "RPBE": 5.24, "optB86b-vdW": 5.23}, {"member": "Sn", "r²SCAN": 5.35, "PBEsol": 5.32, "RPBE": 5.28, "optB86b-vdW": 5.35}, {"member": "Sb", "r²SCAN": 5.94, "PBEsol": 5.74, "RPBE": 5.77, "optB86b-vdW": 5.85}, {"member": "La", "r²SCAN": 6.13, "PBEsol": 6.02, "RPBE": 5.91, "optB86b-vdW": 5.86}, {"member": "Hf", "r²SCAN": 0.47, "PBEsol": 0.66, "RPBE": 0.61, "optB86b-vdW": 0.52}, {"member": "Ta", "r²SCAN": -0.27, "PBEsol": -0.13, "RPBE": -0.18, "optB86b-vdW": -0.19}, {"member": "W", "r²SCAN": -0.03, "PBEsol": -0.04, "RPBE": -0.03, "optB86b-vdW": -0.04}, {"member": "Re", "r²SCAN": 0.0, "PBEsol": 0.01, "RPBE": 0.04, "optB86b-vdW": 0.05}, {"member": "Os", "r²SCAN": 0.82, "PBEsol": 0.79, "RPBE": 0.81, "optB86b-vdW": 0.85}, {"member": "Ir", "r²SCAN": 1.54, "PBEsol": 1.48, "RPBE": 1.5, "optB86b-vdW": 1.54}, {"member": "Pt", "r²SCAN": 2.87, "PBEsol": 2.73, "RPBE": 2.75, "optB86b-vdW": 2.8}, {"member": "Au", "r²SCAN": 5.03, "PBEsol": 4.81, "RPBE": 4.81, "optB86b-vdW": 4.85}, {"member": "Bi", "r²SCAN": 7.82, "PBEsol": 7.55, "RPBE": 7.56, "optB86b-vdW": 7.57}], "agreement": {"margin": 0.05, "PBEsol against r²SCAN": {"on_each_member's_sign": {"agree": 35, "disagree": 0, "too_close_to_tell": 5}, "on_each_pair's_order": {"agree": 745, "disagree": 12, "too_close_to_tell": 23}, "mean_difference": -0.0565, "mean_absolute_difference_as_percent_of_the_mean_size": 4.9, "mean_absolute_difference_in_changes_between_members_as_percent_of_their_mean_size": 8.6}, "RPBE against r²SCAN": {"on_each_member's_sign": {"agree": 35, "disagree": 0, "too_close_to_tell": 5}, "on_each_pair's_order": {"agree": 750, "disagree": 6, "too_close_to_tell": 24}, "mean_difference": -0.124, "mean_absolute_difference_as_percent_of_the_mean_size": 4.8, "mean_absolute_difference_in_changes_between_members_as_percent_of_their_mean_size": 7.1}, "optB86b-vdW against r²SCAN": {"on_each_member's_sign": {"agree": 35, "disagree": 0, "too_close_to_tell": 5}, "on_each_pair's_order": {"agree": 754, "disagree": 5, "too_close_to_tell": 21}, "mean_difference": -0.105, "mean_absolute_difference_as_percent_of_the_mean_size": 4.0, "mean_absolute_difference_in_changes_between_members_as_percent_of_their_mean_size": 6.5}}}, {"quantity": "the migration barrier of the guest and a vacancy as a pair, along the easiest direction, in eV", "methods_and_checks": ["Calculated in the DFT code at 0 K, at r²SCAN's structures, which began from a learned potential's search. The other methods are single points. In compounds, activation energies were on average 51% off the measured ones, and 9 of 10 were too high. That misses our mark for the values."], "members": [{"member": "Li", "r²SCAN": 2.35, "PBEsol": 2.71, "RPBE": 2.45, "optB86b-vdW": 2.57}, {"member": "Be", "r²SCAN": 2.53, "PBEsol": 2.54, "RPBE": 2.39, "optB86b-vdW": 2.57}, {"member": "Na", "note": "Its own record lists a doubt.", "r²SCAN": 3.39, "PBEsol": 3.8, "RPBE": 3.47, "optB86b-vdW": 3.42}, {"member": "Mg", "r²SCAN": 2.9, "PBEsol": 3.04, "RPBE": 2.92, "optB86b-vdW": 2.91}, {"member": "Al", "r²SCAN": 2.54, "PBEsol": 2.78, "RPBE": 2.52, "optB86b-vdW": 2.68}, {"member": "Si", "r²SCAN": 2.88, "PBEsol": 2.89, "RPBE": 2.77, "optB86b-vdW": 3.0}, {"member": "K", "note": "Its own record lists a doubt.", "r²SCAN": 5.09, "PBEsol": 5.41, "RPBE": 4.82, "optB86b-vdW": 5.05}, {"member": "Ca", "note": "Its own record lists a doubt.", "r²SCAN": 3.81, "PBEsol": 4.36, "RPBE": 3.82, "optB86b-vdW": 3.95}, {"member": "Ti", "r²SCAN": 3.01, "PBEsol": 3.14, "RPBE": 2.93, "optB86b-vdW": 3.05}, {"member": "V", "r²SCAN": 2.85, "PBEsol": 3.03, "RPBE": 2.79, "optB86b-vdW": 2.93}, {"member": "Cr", "r²SCAN": 2.94, "PBEsol": 3.17, "RPBE": 2.94, "optB86b-vdW": 3.09}, {"member": "Mn", "r²SCAN": 2.78, "PBEsol": 3.31, "RPBE": 2.96, "optB86b-vdW": 3.18}, {"member": "Fe", "r²SCAN": 2.73, "PBEsol": 3.22, "RPBE": 2.91, "optB86b-vdW": 3.11}, {"member": "Co", "r²SCAN": 2.67, "PBEsol": 2.93, "RPBE": 2.69, "optB86b-vdW": 2.84}, {"member": "Ni", "r²SCAN": 2.71, "PBEsol": 2.92, "RPBE": 2.71, "optB86b-vdW": 2.85}, {"member": "Cu", "r²SCAN": 2.69, "PBEsol": 2.93, "RPBE": 2.71, "optB86b-vdW": 2.84}, {"member": "Zn", "note": "Its own record lists a doubt.", "r²SCAN": 2.61, "PBEsol": 3.21, "RPBE": 2.72, "optB86b-vdW": 2.88}, {"member": "Ga", "note": "Its own record lists a doubt.", "r²SCAN": 2.84, "PBEsol": 3.39, "RPBE": 2.9, "optB86b-vdW": 3.08}, {"member": "Ge", "note": "Its own record lists a doubt.", "r²SCAN": 2.81, "PBEsol": 2.88, "RPBE": 2.71, "optB86b-vdW": 2.88}, {"member": "Y", "r²SCAN": 3.44, "PBEsol": 3.78, "RPBE": 3.47, "optB86b-vdW": 3.58}, {"member": "Zr", "r²SCAN": 3.02, "PBEsol": 3.18, "RPBE": 2.94, "optB86b-vdW": 3.08}, {"member": "Nb", "r²SCAN": 3.05, "PBEsol": 3.2, "RPBE": 2.97, "optB86b-vdW": 3.11}, {"member": "Mo (the host's own)", "r²SCAN": 3.09, "PBEsol": 3.25, "RPBE": 3.02, "optB86b-vdW": 3.16}, {"member": "Ru", "r²SCAN": 3.34, "PBEsol": 3.49, "RPBE": 3.24, "optB86b-vdW": 3.39}, {"member": "Rh", "r²SCAN": 3.31, "PBEsol": 3.52, "RPBE": 3.19, "optB86b-vdW": 3.39}, {"member": "Pd", "r²SCAN": 3.16, "PBEsol": 3.38, "RPBE": 3.15, "optB86b-vdW": 3.29}, {"member": "Ag", "r²SCAN": 3.43, "PBEsol": 3.46, "RPBE": 3.39, "optB86b-vdW": 3.39}, {"member": "Cd", "r²SCAN": 3.71, "PBEsol": 3.78, "RPBE": 3.67, "optB86b-vdW": 3.69}, {"member": "In", "note": "Its own record lists a doubt.", "r²SCAN": 3.52, "PBEsol": 4.06, "RPBE": 3.64, "optB86b-vdW": 3.75}, {"member": "Sn", "note": "Its own record lists a doubt.", "r²SCAN": 3.57, "PBEsol": 4.08, "RPBE": 3.61, "optB86b-vdW": 3.78}, {"member": "Sb", "note": "Its own record lists a doubt.", "r²SCAN": 3.76, "PBEsol": 4.2, "RPBE": 3.74, "optB86b-vdW": 3.92}, {"member": "La", "note": "Its own record lists a doubt.", "r²SCAN": 4.42, "PBEsol": 4.73, "RPBE": 4.27, "optB86b-vdW": 4.46}, {"member": "Hf", "r²SCAN": 3.02, "PBEsol": 3.17, "RPBE": 2.94, "optB86b-vdW": 3.08}, {"member": "Ta", "r²SCAN": 3.05, "PBEsol": 3.2, "RPBE": 2.97, "optB86b-vdW": 3.11}, {"member": "W", "r²SCAN": 3.4, "PBEsol": 3.52, "RPBE": 3.3, "optB86b-vdW": 3.43}, {"member": "Re", "note": "Its own record lists a doubt.", "r²SCAN": 3.32, "PBEsol": 3.49, "RPBE": 3.17, "optB86b-vdW": 3.35}, {"member": "Os", "r²SCAN": 3.39, "PBEsol": 3.55, "RPBE": 3.3, "optB86b-vdW": 3.45}, {"member": "Ir", "r²SCAN": 3.52, "PBEsol": 3.66, "RPBE": 3.4, "optB86b-vdW": 3.56}, {"member": "Pt", "r²SCAN": 3.33, "PBEsol": 3.54, "RPBE": 3.3, "optB86b-vdW": 3.45}, {"member": "Au", "r²SCAN": 3.63, "PBEsol": 3.69, "RPBE": 3.57, "optB86b-vdW": 3.62}, {"member": "Bi", "note": "Its own record lists a doubt.", "r²SCAN": 3.63, "PBEsol": 3.89, "RPBE": 3.51, "optB86b-vdW": 3.72}], "agreement": {"margin": 0.05, "all methods": {"on_each_member's_sign": {"agree": 41, "disagree": 0}, "on_each_pair's_order": {"agree": 670, "disagree": 51, "too_close_to_tell": 99}}, "PBEsol against r²SCAN": {"on_each_member's_sign": {"agree": 41, "disagree": 0}, "on_each_pair's_order": {"agree": 686, "disagree": 45, "too_close_to_tell": 89}, "mean_difference": 0.25, "mean_absolute_difference_as_percent_of_the_mean_size": 7.8, "mean_absolute_difference_in_changes_between_members_as_percent_of_their_mean_size": 32.8}, "RPBE against r²SCAN": {"on_each_member's_sign": {"agree": 41, "disagree": 0}, "on_each_pair's_order": {"agree": 711, "disagree": 12, "too_close_to_tell": 97}, "mean_difference": -0.0329, "mean_absolute_difference_as_percent_of_the_mean_size": 2.5, "mean_absolute_difference_in_changes_between_members_as_percent_of_their_mean_size": 18.7}, "optB86b-vdW against r²SCAN": {"on_each_member's_sign": {"agree": 41, "disagree": 0}, "on_each_pair's_order": {"agree": 702, "disagree": 22, "too_close_to_tell": 96}, "mean_difference": 0.107, "mean_absolute_difference_as_percent_of_the_mean_size": 3.5, "mean_absolute_difference_in_changes_between_members_as_percent_of_their_mean_size": 19.2}}}, {"quantity": "the activation energy at a fixed concentration of vacancies, in eV", "methods_and_checks": ["Calculated in the DFT code at 0 K, at r²SCAN's structures, which began from a learned potential's search. The other methods are single points. In compounds, activation energies were on average 51% off the measured ones, and 9 of 10 were too high. That misses our mark for the values."], "members": [{"member": "Li", "r²SCAN": 1.93, "PBEsol": 2.24, "RPBE": 1.97, "optB86b-vdW": 2.14}, {"member": "Be", "r²SCAN": 1.96, "PBEsol": 2.26, "RPBE": 1.99, "optB86b-vdW": 2.15}, {"member": "Na", "note": "Its own record lists a doubt.", "r²SCAN": 2.33, "PBEsol": 2.4, "RPBE": 2.31, "optB86b-vdW": 2.33}, {"member": "Mg", "r²SCAN": 2.4, "PBEsol": 2.48, "RPBE": 2.35, "optB86b-vdW": 2.4}, {"member": "Al", "r²SCAN": 2.05, "PBEsol": 2.36, "RPBE": 2.1, "optB86b-vdW": 2.25}, {"member": "Si", "r²SCAN": 1.9, "PBEsol": 2.26, "RPBE": 1.96, "optB86b-vdW": 2.15}, {"member": "K", "note": "Its own record lists a doubt.", "r²SCAN": 1.45, "PBEsol": 1.53, "RPBE": 1.31, "optB86b-vdW": 1.49}, {"member": "Ca", "note": "Its own record lists a doubt.", "r²SCAN": 2.24, "PBEsol": 2.47, "RPBE": 2.24, "optB86b-vdW": 2.39}, {"member": "Ti", "r²SCAN": 2.69, "PBEsol": 2.86, "RPBE": 2.65, "optB86b-vdW": 2.78}, {"member": "V", "r²SCAN": 2.73, "PBEsol": 2.93, "RPBE": 2.69, "optB86b-vdW": 2.84}, {"member": "Cr", "r²SCAN": 2.88, "PBEsol": 3.11, "RPBE": 2.89, "optB86b-vdW": 3.03}, {"member": "Mn", "r²SCAN": 2.66, "PBEsol": 3.2, "RPBE": 2.86, "optB86b-vdW": 3.08}, {"member": "Fe", "r²SCAN": 2.58, "PBEsol": 3.09, "RPBE": 2.79, "optB86b-vdW": 2.98}, {"member": "Co", "r²SCAN": 2.47, "PBEsol": 2.76, "RPBE": 2.49, "optB86b-vdW": 2.65}, {"member": "Ni", "r²SCAN": 2.23, "PBEsol": 2.56, "RPBE": 2.29, "optB86b-vdW": 2.45}, {"member": "Cu", "r²SCAN": 2.13, "PBEsol": 2.44, "RPBE": 2.18, "optB86b-vdW": 2.34}, {"member": "Zn", "note": "Its own record lists a doubt.", "r²SCAN": 2.11, "PBEsol": 2.42, "RPBE": 2.15, "optB86b-vdW": 2.32}, {"member": "Ga", "note": "Its own record lists a doubt.", "r²SCAN": 2.1, "PBEsol": 2.42, "RPBE": 2.15, "optB86b-vdW": 2.32}, {"member": "Ge", "note": "Its own record lists a doubt.", "r²SCAN": 1.98, "PBEsol": 2.38, "RPBE": 2.07, "optB86b-vdW": 2.26}, {"member": "Y", "r²SCAN": 2.21, "PBEsol": 2.43, "RPBE": 2.21, "optB86b-vdW": 2.35}, {"member": "Zr", "r²SCAN": 2.48, "PBEsol": 2.66, "RPBE": 2.46, "optB86b-vdW": 2.61}, {"member": "Nb", "r²SCAN": 2.8, "PBEsol": 2.97, "RPBE": 2.74, "optB86b-vdW": 2.89}, {"member": "Ru", "r²SCAN": 3.04, "PBEsol": 3.22, "RPBE": 2.95, "optB86b-vdW": 3.11}, {"member": "Rh", "r²SCAN": 2.8, "PBEsol": 3.05, "RPBE": 2.69, "optB86b-vdW": 2.91}, {"member": "Pd", "r²SCAN": 2.38, "PBEsol": 2.67, "RPBE": 2.4, "optB86b-vdW": 2.57}, {"member": "Ag", "r²SCAN": 2.43, "PBEsol": 2.53, "RPBE": 2.41, "optB86b-vdW": 2.47}, {"member": "Cd", "r²SCAN": 2.75, "PBEsol": 2.85, "RPBE": 2.69, "optB86b-vdW": 2.77}, {"member": "In", "note": "Its own record lists a doubt.", "r²SCAN": 2.67, "PBEsol": 2.91, "RPBE": 2.65, "optB86b-vdW": 2.8}, {"member": "Sn", "note": "Its own record lists a doubt.", "r²SCAN": 2.58, "PBEsol": 2.8, "RPBE": 2.56, "optB86b-vdW": 2.69}, {"member": "Sb", "note": "Its own record lists a doubt.", "r²SCAN": 2.66, "PBEsol": 2.84, "RPBE": 2.61, "optB86b-vdW": 2.74}, {"member": "La", "note": "Its own record lists a doubt.", "r²SCAN": 1.62, "PBEsol": 1.77, "RPBE": 1.51, "optB86b-vdW": 1.66}, {"member": "Hf", "r²SCAN": 2.55, "PBEsol": 2.74, "RPBE": 2.51, "optB86b-vdW": 2.66}, {"member": "Ta", "r²SCAN": 2.82, "PBEsol": 2.99, "RPBE": 2.76, "optB86b-vdW": 2.9}, {"member": "W", "r²SCAN": 3.4, "PBEsol": 3.51, "RPBE": 3.3, "optB86b-vdW": 3.42}, {"member": "Re", "note": "Its own record lists a doubt.", "r²SCAN": 3.25, "PBEsol": 3.42, "RPBE": 3.09, "optB86b-vdW": 3.27}, {"member": "Os", "r²SCAN": 3.09, "PBEsol": 3.27, "RPBE": 3.01, "optB86b-vdW": 3.16}, {"member": "Ir", "r²SCAN": 2.97, "PBEsol": 3.15, "RPBE": 2.88, "optB86b-vdW": 3.03}, {"member": "Pt", "r²SCAN": 2.53, "PBEsol": 2.8, "RPBE": 2.52, "optB86b-vdW": 2.69}, {"member": "Au", "r²SCAN": 2.48, "PBEsol": 2.64, "RPBE": 2.47, "optB86b-vdW": 2.56}, {"member": "Bi", "note": "Its own record lists a doubt.", "r²SCAN": 2.23, "PBEsol": 2.38, "RPBE": 2.1, "optB86b-vdW": 2.26}], "agreement": {"margin": 0.05, "all methods": {"on_each_member's_sign": {"agree": 40, "disagree": 0}, "on_each_pair's_order": {"agree": 664, "disagree": 22, "too_close_to_tell": 94}}, "PBEsol against r²SCAN": {"on_each_member's_sign": {"agree": 40, "disagree": 0}, "on_each_pair's_order": {"agree": 672, "disagree": 18, "too_close_to_tell": 90}, "mean_difference": 0.23, "mean_absolute_difference_as_percent_of_the_mean_size": 9.3, "mean_absolute_difference_in_changes_between_members_as_percent_of_their_mean_size": 24.3}, "RPBE against r²SCAN": {"on_each_member's_sign": {"agree": 40, "disagree": 0}, "on_each_pair's_order": {"agree": 695, "disagree": 12, "too_close_to_tell": 73}, "mean_difference": -0.015, "mean_absolute_difference_as_percent_of_the_mean_size": 2.5, "mean_absolute_difference_in_changes_between_members_as_percent_of_their_mean_size": 18.1}, "optB86b-vdW against r²SCAN": {"on_each_member's_sign": {"agree": 40, "disagree": 0}, "on_each_pair's_order": {"agree": 681, "disagree": 18, "too_close_to_tell": 81}, "mean_difference": 0.133, "mean_absolute_difference_as_percent_of_the_mean_size": 5.4, "mean_absolute_difference_in_changes_between_members_as_percent_of_their_mean_size": 22.3}}}, {"quantity": "the binding energy of the lowest pair of the guest and a vacancy, positive where they attract, in eV", "methods_and_checks": ["Calculated in the DFT code at 0 K, at r²SCAN's structures, which began from a learned potential's search. The other methods are single points. In compounds, activation energies were on average 51% off the measured ones, and 9 of 10 were too high. That misses our mark for the values."], "members": [{"member": "Li", "r²SCAN": 0.42, "PBEsol": 0.46, "RPBE": 0.48, "optB86b-vdW": 0.42}, {"member": "Be", "r²SCAN": 0.56, "PBEsol": 0.28, "RPBE": 0.4, "optB86b-vdW": 0.41}, {"member": "Na", "note": "Its own record lists a doubt.", "r²SCAN": 1.06, "PBEsol": 1.4, "RPBE": 1.16, "optB86b-vdW": 1.1}, {"member": "Mg", "r²SCAN": 0.51, "PBEsol": 0.56, "RPBE": 0.57, "optB86b-vdW": 0.52}, {"member": "Al", "r²SCAN": 0.49, "PBEsol": 0.42, "RPBE": 0.42, "optB86b-vdW": 0.43}, {"member": "Si", "r²SCAN": 0.98, "PBEsol": 0.62, "RPBE": 0.8, "optB86b-vdW": 0.85}, {"member": "K", "note": "Its own record lists a doubt.", "r²SCAN": 3.64, "PBEsol": 3.88, "RPBE": 3.51, "optB86b-vdW": 3.56}, {"member": "Ca", "note": "Its own record lists a doubt.", "r²SCAN": 1.57, "PBEsol": 1.89, "RPBE": 1.58, "optB86b-vdW": 1.57}, {"member": "Ti", "r²SCAN": 0.32, "PBEsol": 0.28, "RPBE": 0.29, "optB86b-vdW": 0.27}, {"member": "V", "r²SCAN": 0.12, "PBEsol": 0.1, "RPBE": 0.11, "optB86b-vdW": 0.1}, {"member": "Cr", "r²SCAN": 0.06, "PBEsol": 0.06, "RPBE": 0.05, "optB86b-vdW": 0.06}, {"member": "Mn", "r²SCAN": 0.12, "PBEsol": 0.11, "RPBE": 0.1, "optB86b-vdW": 0.11}, {"member": "Fe", "r²SCAN": 0.15, "PBEsol": 0.13, "RPBE": 0.12, "optB86b-vdW": 0.13}, {"member": "Co", "r²SCAN": 0.19, "PBEsol": 0.18, "RPBE": 0.2, "optB86b-vdW": 0.19}, {"member": "Ni", "r²SCAN": 0.47, "PBEsol": 0.36, "RPBE": 0.42, "optB86b-vdW": 0.39}, {"member": "Cu", "r²SCAN": 0.55, "PBEsol": 0.49, "RPBE": 0.53}, {"member": "Zn", "note": "Its own record lists a doubt.", "PBEsol": 0.79, "RPBE": 0.57, "optB86b-vdW": 0.56}, {"member": "Ga", "note": "Its own record lists a doubt.", "r²SCAN": 0.74, "PBEsol": 0.98, "RPBE": 0.76, "optB86b-vdW": 0.76}, {"member": "Ge", "note": "Its own record lists a doubt.", "r²SCAN": 0.83, "RPBE": 0.64, "optB86b-vdW": 0.61}, {"member": "Y", "r²SCAN": 1.23, "PBEsol": 1.35, "RPBE": 1.27, "optB86b-vdW": 1.23}, {"member": "Zr", "r²SCAN": 0.53, "PBEsol": 0.52, "RPBE": 0.48, "optB86b-vdW": 0.47}, {"member": "Nb", "r²SCAN": 0.25, "PBEsol": 0.23, "RPBE": 0.23, "optB86b-vdW": 0.22}, {"member": "Ru", "r²SCAN": 0.3, "PBEsol": 0.28, "RPBE": 0.29, "optB86b-vdW": 0.28}, {"member": "Rh", "r²SCAN": 0.51, "PBEsol": 0.48, "optB86b-vdW": 0.48}, {"member": "Pd", "r²SCAN": 0.78, "PBEsol": 0.71, "RPBE": 0.76, "optB86b-vdW": 0.72}, {"member": "Ag", "r²SCAN": 1.0, "PBEsol": 0.93, "RPBE": 0.98, "optB86b-vdW": 0.93}, {"member": "Cd", "r²SCAN": 0.96, "PBEsol": 0.94, "RPBE": 0.98, "optB86b-vdW": 0.92}, {"member": "In", "note": "Its own record lists a doubt.", "r²SCAN": 0.84, "PBEsol": 1.16, "RPBE": 0.99, "optB86b-vdW": 0.95}, {"member": "Sn", "note": "Its own record lists a doubt.", "r²SCAN": 0.98, "PBEsol": 1.29, "RPBE": 1.05, "optB86b-vdW": 1.09}, {"member": "Sb", "note": "Its own record lists a doubt.", "r²SCAN": 1.1, "PBEsol": 1.37, "RPBE": 1.13, "optB86b-vdW": 1.18}, {"member": "La", "note": "Its own record lists a doubt.", "r²SCAN": 2.81, "PBEsol": 2.95, "RPBE": 2.76, "optB86b-vdW": 2.8}, {"member": "Hf", "r²SCAN": 0.47, "PBEsol": 0.43, "RPBE": 0.43, "optB86b-vdW": 0.42}, {"member": "Ta", "r²SCAN": 0.23, "PBEsol": 0.22, "RPBE": 0.22, "optB86b-vdW": 0.21}, {"member": "W", "r²SCAN": 0.0, "PBEsol": 0.01, "RPBE": 0.0, "optB86b-vdW": 0.01}, {"member": "Re", "note": "Its own record lists a doubt.", "r²SCAN": 0.07, "PBEsol": 0.07, "RPBE": 0.07, "optB86b-vdW": 0.08}, {"member": "Os", "r²SCAN": 0.3, "PBEsol": 0.28, "RPBE": 0.29, "optB86b-vdW": 0.29}, {"member": "Ir", "r²SCAN": 0.55, "PBEsol": 0.51, "RPBE": 0.52, "optB86b-vdW": 0.52}, {"member": "Pt", "r²SCAN": 0.8, "PBEsol": 0.75, "RPBE": 0.77, "optB86b-vdW": 0.76}, {"member": "Au", "r²SCAN": 1.14, "PBEsol": 1.06, "RPBE": 1.1, "optB86b-vdW": 1.06}, {"member": "Bi", "note": "Its own record lists a doubt.", "r²SCAN": 1.4, "PBEsol": 1.51, "RPBE": 1.42, "optB86b-vdW": 1.46}]}]}